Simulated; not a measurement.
{"formula": "Sr6YCr(BO3)6", "space_group": "R-3", "property": "effective masses", "method": {"name": "r²SCAN+U without spin–orbit coupling or phonons, as the bare bands' conductivity masses, averaged over each edge's carriers at 300 K", "program": "The DFT code and BoltzTraP2 26.3.1"}, "notes": ["A carrier's mass is the harmonic mean over directions.", "The distance to the next band is the least at one k-point, among the states within 0.1 eV of the edge.", "A density-of-states mass is that of one band with both spins which would hold as many carriers.", "The moments are held in their order, which a real crystal may have lost at 300 K. Another order, even of nearly the same energy, can halve or double a heavy mass.", "These masses can depend strongly on the U, and with the same U two codes differed by a quarter in one of our tests. Real carriers in such a crystal may hop as small polarons, which are left out.", "Coordinates of k are in the reciprocal axes of the conventional cell.", "The remaining notes are on the crystal's structure and ground state.", "In our tests on oxides, the gap in r²SCAN with a U missed measured ones by 0.5 eV on average, and was about as often too wide as too narrow.", "r²SCAN+U can choose the wrong magnetic order, or give one to a crystal that really has none."], "caution": "Some of these results are doubtful; see the notes after them.", "values": {"electron_mass_mₑ": 10, "electron_masses_by_direction_mₑ": {"in the ab plane": 8.4, "along c": 16}, "electron_density_of_states_mass_mₑ": 7.4, "effective_density_of_conduction_states_at_300_K_per_cm3": 5.1e+20, "conduction_bottom_at": "Γ", "distance_to_the_next_conduction_band_of_its_spin_eV": 0.0, "distance_to_the_conduction_bottom_of_the_other_spin_eV": 0.69, "hole_mass_mₑ": 20, "hole_masses_by_direction_mₑ": {"in the ab plane": 21, "along c": 20}, "hole_density_of_states_mass_mₑ": 12, "effective_density_of_valence_states_at_300_K_per_cm3": 1.1e+21, "valence_top_at": "zone-boundary point k = (0.5, 0, 0.5)", "distance_to_the_next_valence_band_of_its_spin_eV": 0.0, "distance_to_the_valence_top_of_the_other_spin_eV": 0.48}, "structure": {"cell": {"a": 12.194, "c": 9.141}, "sites": [["Sr", "18f", 0.0426, 0.4716, 0.3049], ["Y", "3a", 0, 0, 0], ["Cr", "3b", 0, 0, 0.5], ["B", "18f", 0.057, 0.1923, 0.2414], ["O", "18f", 0.0071, 0.2632, 0.1908], ["O", "18f", 0.0326, 0.8715, 0.1509], ["O", "18f", 0.0432, 0.157, 0.3874]], "relaxed_in": "r²SCAN+U (U = 1 eV on Cr)", "starting_structure": "a calculated one from the Materials Cloud three-dimensional crystals database, as copied in the data set Massive Atomic Diversity"}, "ground_state": {"method": "r²SCAN+U", "program": "dft", "energy_above_hull_meV_per_atom": 0, "magnetic_order": "ferromagnetic", "kind_of_order_is_decided_in_this_method": false}, "notes_on_the_results": {"notes": ["Two bands of one spin meet at the conduction bottom.", "The remaining notes are on the crystal's structure and ground state.", "The magnetic order is undecided, since the lowest states are too close to rank with confidence. The spins lie 7.7 Å or more apart and hardly couple, so they would be paramagnetic at all but the lowest temperatures."], "on_the_method": {"known_error": "We have no test on magnets or on bands as narrow as its electrons' and holes', whose masses depend strongly on the functional and the U, and whose real carriers often hop as small polarons."}}, "run_times": {"this_property": ["r²SCAN+U single point with band energies, 4 runs (32 atoms, 128 k-points, spin-polarised): from 25 s (bands at 30 k-points) to 78 s (bands at 320 k-points) on 16 vCPUs (AMD EPYC), summing to 3.9 min.", "BoltzTraP2, band interpolation and Boltzmann transport (32 atoms, 9 bands, 149 irreducible k-points): 4 s on 4 vCPUs (AMD EPYC).", "Together these used 62 vCPU-minutes."]}}